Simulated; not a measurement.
{"formula": "C20H24", "space_group": "R-3", "property": "spin–orbit splittings at the band edges", "method": {"name": "r²SCAN with spin–orbit coupling", "program": "dft", "known_error": "In our tests on 11 semiconductors with no atom heavier than tellurium, r²SCAN's split-off energies were typically 5% under the measured ones (in Carrier and Wei, arXiv:cond-mat/0403409), while its gaps are usually too narrow, and its spin splittings have had only one test against measurement (Sakano et al., arXiv:1205.3005)."}, "notes": ["The bands, and so the gap, were made self-consistent with spin–orbit coupling, with no atom moved.", "The crystal has an inversion, which with time reversal keeps every level twofold, so no band's spins are split.", "Coordinates of k are in the reciprocal axes of the conventional cell.", "The remaining notes are on the crystal's structure and ground state.", "In a crystal of molecules, the gap in r²SCAN+rVV10 was typically 35 to 45% narrower than by G₀W₀ in our tests."], "structure": {"cell": {"a": 15.611, "c": 5.456}, "sites": [["C", "6c", 0, 0, 0.1393], ["C", "18f", 0.0034, 0.4518, 0.289], ["C", "18f", 0.0728, 0.5979, 0.5426], ["C", "18f", 0.076, 0.5495, 0.3315], ["H", "18f", 0.0058, 0.414, 0.1248], ["H", "18f", -0.0074, 0.7885, 0.9104], ["H", "18f", 0.0245, 0.9505, 0.2114], ["H", "18f", 0.0785, 0.8801, 0.5321]], "relaxed_in": "r²SCAN+rVV10", "starting_structure": "a measured one from the Crystallography Open Database"}, "values": {"r²SCAN_gap_without_the_coupling_eV": 4.64, "r²SCAN_gap_with_the_coupling_eV": 4.64, "valence_top_at": "zone-boundary point k = (0.5, 0, 0.5)", "conduction_bottom_at": "Γ", "valence_spin_splitting_meV": 0, "valence_spin_splitting_coefficient_α_eV_Å": 0, "conduction_spin_splitting_meV": 0, "conduction_spin_splitting_coefficient_α_eV_Å": 0}, "ground_state": {"method": "r²SCAN+rVV10", "program": "dft", "energy_above_hull_meV_per_atom": 116, "magnetic_order": "none"}, "notes_on_the_results": {"notes": ["Without the coupling, the conduction edge at Γ has three levels within 16 meV. With it, the second pair of levels there lies 16 meV higher than the first, and the third 16 meV higher. The closest fit to one threefold level has a split-off energy of under 1 meV. That doesn't count as a value, since unrelated levels can fit so small an energy by chance.", "Without the coupling, the valence edge isn't a threefold level that lies clear of the other bands, so it gets no split-off energy.", "The remaining notes are on the crystal's structure and ground state.", "Its volume ends 7% smaller than in the measured structure from which it began. The calculation leaves out thermal and zero-point expansion."]}, "run_times": {"this_property": ["r²SCAN single point (44 atoms, 28 k-points): 5 s on 4 vCPUs (AMD EPYC).", "r²SCAN single point (44 atoms, 112 k-points): 4 s on 16 vCPUs (AMD EPYC).", "r²SCAN single point with band energies, 2 runs (44 atoms, 28 k-points): 4 s (bands at 15 k-points) and 7 s (bands at 33 k-points) on 16 vCPUs (Intel Xeon).", "r²SCAN+SOC single point with band energies (44 atoms, 28 k-points, with a search for the band edges over many further k-points): 14 s on 16 vCPUs (Intel Xeon).", "Together these used 8.1 vCPU-minutes."]}}